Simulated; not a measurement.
{"material": "Al0.75Sc0.25N with Ca on 18.8% of the cation sites and compensating vacancies on 6.25% of the N sites, stress-free", "wanted": "its permittivity, stiffness and piezoelectric constants", "series": ["Wurtzites with 9 Ca on cation sites and 3 anion vacancies, in a cell of 48 formula units, stress-free: the host changes", "Al0.75Sc0.25N with 9 X on cation sites and 3 anion vacancies, in a cell of 48 formula units, stress-free: the element X changes", "Al0.75Sc0.25N with 3n Ca on cation sites and n anion vacancies, in a cell of 48 formula units, stress-free: the number n changes"], "method": "Plane-wave PAW DFT in our DFT code, at 0 K, in a neutral periodic cell of 48 formula units, Al27Sc12Ca9N45, with a smooth cutoff centred at 570 eV (510 in HSE06). Structures were searched with the learned potential PET-MAD, and relaxed on the forces of r²SCAN+rVV10. The cations are in one fixed quasi-random arrangement. Vacancies and guest anions are on the lowest sites that a search of the stress-free phase found. The cell's a and c are relaxed, and it keeps its hexagonal shape. Values in r²SCAN, PBEsol, LDA and HSE06 are each relaxed again in that functional, on its own lattice. Gaps are between the last filled and the first empty level on four k-points that include Γ, after a search for lower electronic states. Optical permittivities and Born charges are by perturbation theory, on k-points that our DFT code refines. The ions' harmonic response, the stiffness and the Berry phases are by finite differences on the k-point (¼, ¼, ¼), and in HSE06 on those four points.", "definitions": "Permittivities are relative and at fixed strain, stiffnesses are at fixed field, and piezoelectric constants are the proper ones. All are those of one domain, with no part from moving walls, hopping defects or a change of phase. Axis 3 is c, from a cation to the anion that it bonds along c, and the tensors are averaged about it. d33f = e33/C33 and e31f = e31 − e33·C13/C33 are a clamped film's, kt² = e33²/(e33² + ε₀·ε33·C33), and the sound speed is the longitudinal one at open circuit. The effective polar frequency is that at which one vibration with all the Born charges' strength would give the ions' part of the permittivity. The shifts are means along axis 3, for a field or a strain along it, and linearity is tested only there. Coordinations are Hoppe's effective ones.", "known_errors": ["Mean errors of r²SCAN+rVV10 against measurements at room temperature, with marks that were set beforehand: undoped wurtzites' stiffness, 5% on 15 values (mark 10%); undoped wurtzites' piezoelectric constants, 17% on 6 values (mark 20%); undoped wurtzites' static permittivity, 8% on 5 values (mark 15%); AlScN's stiffness, 5% on 14 values (mark 10%) and 8% on 6 changes with doping (mark 50%); AlScN's piezoelectric constants e, 10% on 11 values (mark 20%) and 22% on 2 changes with doping (mark 50%); AlScN's piezoelectric constants d, 13% on 7 values (mark 30%); d33 in wurtzite alloys other than AlScN, 57% on 4 values (mark 30%), which misses; their gain in d33, 37% on 6 changes with doping (mark 50%); AlN alloys' coupling, 36% on 7 values (mark 30%) and 65% on 2 changes with doping (mark 50%), which misses; AlN alloys' sound speed, 6% on 5 values (mark 7%) and 20% on 3 changes with doping (mark 50%); AlN alloys' static permittivity, 19% on 8 values (mark 20%); wurtzites' optical permittivity, 12% on 11 values (mark 10%) and 37% on 5 changes with doping (mark 50%), which misses.", "For AlN and its alloys alone, the sizes were off by these amounts: static permittivity −35 to +15% (9 values); constants e −13 to +24% (14 values); constants d −22 to +28% (9 values); coupling −4 to +94% (7 values); stiffness −16 to +14% (19 values); optical permittivity −6 to −3% (3 values).", "Most alloys' measured values are films' or resonators', and laboratories differ by up to about half, so that error may not all be the method's. Strained films, GaN's piezoelectric constants and hosts other than AlN, GaN and ZnO weren't checked against measurements.", "Against denser k-meshes, in three alloys, the semilocal permittivities, stiffnesses and e33 moved by 0.2% at most, and the shears' e by under 2%.", "In 8 polar cells VASP, along our DFT code's patterns of shifts, differed on average by 12.6% in the ions' part of ε33, 1.2% in e33 and 0.3% in C33.", "In 12 nitride alloys, the standard deviation between two or three quasi-random arrangements was 0 to 8% in e33, 1 to 12% in d33f and 0 to 5% in ε33."], "phases": {"wurtzite": {"static_permittivity_33": {"r²SCAN+rVV10": 18.71, "r²SCAN": 18.71, "HSE06": 18.33}, "static_permittivity_11": {"r²SCAN+rVV10": 11.09, "r²SCAN": 11.28, "HSE06": 11.31}, "optical_permittivity_33": {"r²SCAN+rVV10": 5.63, "r²SCAN": 5.57, "HSE06": 5.22}, "optical_permittivity_11": {"r²SCAN+rVV10": 5.15, "r²SCAN": 5.11, "HSE06": 4.82}, "e33_C_per_m2": {"r²SCAN+rVV10": 2.76, "r²SCAN": 2.57, "HSE06": 2.67}, "e31_C_per_m2": {"r²SCAN+rVV10": -0.47, "r²SCAN": -0.46, "HSE06": -0.43}, "e15_C_per_m2": {"r²SCAN+rVV10": -0.2, "r²SCAN": -0.22, "HSE06": -0.26}, "d33_pm_per_V": {"r²SCAN+rVV10": 39.5, "r²SCAN": 37.0, "HSE06": 37.4}, "d31_pm_per_V": {"r²SCAN+rVV10": -14.4, "r²SCAN": -13.9, "HSE06": -14.1}, "d15_pm_per_V": {"r²SCAN+rVV10": -2.0, "r²SCAN": -2.2, "HSE06": -2.5}, "d33f_pm_per_V": {"r²SCAN+rVV10": 18.6, "r²SCAN": 17.25, "HSE06": 17.78}, "e31f_C_per_m2": {"r²SCAN+rVV10": -2.47, "r²SCAN": -2.29, "HSE06": -2.29}, "thickness_coupling_kt2_percent": {"r²SCAN+rVV10": 23.6, "r²SCAN": 21.1, "HSE06": 22.6}, "C33_GPa": {"r²SCAN+rVV10": 148, "r²SCAN": 149, "HSE06": 150}, "C11_GPa": {"r²SCAN+rVV10": 203, "r²SCAN": 199, "HSE06": 195}, "C12_GPa": {"r²SCAN+rVV10": 123, "r²SCAN": 117, "HSE06": 113}, "C13_GPa": {"r²SCAN+rVV10": 107, "r²SCAN": 106, "HSE06": 104}, "C44_GPa": {"r²SCAN+rVV10": 101, "r²SCAN": 100, "HSE06": 103}, "sound_speed_along_c_km_per_s": {"r²SCAN+rVV10": 7.74, "r²SCAN": 7.66, "HSE06": 7.75}, "gap_eV": {"r²SCAN+rVV10": 1.54, "r²SCAN": 1.64, "HSE06": 2.34}, "lattice_constants_A": {"r²SCAN+rVV10": [3.491, 4.567], "r²SCAN": [3.495, 4.587], "HSE06": [3.499, 4.56]}, "no_value": {"PBEsol": "It flattened into the non-polar layered structure. It ended with a mean buckling of 0.14 Å, 14 columns flat, and its atoms 0.23 Å rms sideways from their sites.", "LDA": "It flattened into the non-polar layered structure. It ended with a mean buckling of 0.12 Å, 14 columns flat, and its atoms 0.23 Å rms sideways from their sites."}, "what_explains_them_in_r²SCAN+rVV10": {"c_over_a": 1.308, "mean_u": 0.4618, "least_and_most_buckling_of_a_column_A": [-0.11, 0.48], "volume_per_cation_site_A3": 24.1, "density_g_per_cm3": 3.243, "by_element": {"Al": {"coordination": 3.9, "bond_A": 1.924, "bader_charge_e": 2.47, "born_charge_11_33_e": [2.53, 2.8], "shift_against_N_pm_per_MV_per_cm": 0.52, "shift_against_N_pm_per_percent_of_strain": 1.48}, "Ca": {"coordination": 4.3, "bond_A": 2.348, "bader_charge_e": 1.43, "born_charge_11_33_e": [2.21, 2.45], "shift_against_N_pm_per_MV_per_cm": 0.89, "shift_against_N_pm_per_percent_of_strain": 1.65}, "Sc": {"coordination": 4.4, "bond_A": 2.116, "bader_charge_e": 1.88, "born_charge_11_33_e": [2.95, 3.45], "shift_against_N_pm_per_MV_per_cm": 0.6, "shift_against_N_pm_per_percent_of_strain": 1.37}, "N": {"coordination": 3.6, "bond_A": 1.977, "bader_charge_e": -2.27, "born_charge_11_33_e": [-2.75, -3.09]}}, "largest_shear_stress_that_the_held_shape_leaves_GPa": 2.1, "vacancies'_and_guest_anions'_sites": [{"what": "anion vacancy", "bonded_sites": ["Al", "Al", "Al", "Ca"], "nearest_dopant_A": 2.1, "nearest_vacancy_A": 4.6}, {"what": "anion vacancy", "bonded_sites": ["Al", "Al", "Ca", "Ca"], "nearest_dopant_A": 2.1, "nearest_vacancy_A": 4.6}, {"what": "anion vacancy", "bonded_sites": ["Al", "Al", "Al", "Sc"], "nearest_dopant_A": 4.1, "nearest_vacancy_A": 5.8}], "effective_polar_frequency_11_33_per_cm": [499, 377], "ions'_part_of_the_permittivity_33": {"linear": 13.08, "between fields of ±1 MV/cm": 13.07}, "with_the_ions_clamped": {"e33_C_per_m2": -0.03, "C33_GPa": 313}, "ions'_part_of_e33_C_per_m2": {"linear": 2.79, "between strains of ±0.5%": 2.8}}}}, "changes": {"from": "AlN with Sc on 25% of the cation sites, stress-free", "the wurtzite phase's static permittivity along c": {"r²SCAN+rVV10": 6.74, "r²SCAN": 6.73, "HSE06": 6.47, "methods_agree_on_the_sign": "yes"}, "the wurtzite phase's e33, in C/m²": {"r²SCAN+rVV10": 0.51, "r²SCAN": 0.4, "HSE06": 0.4, "methods_agree_on_the_sign": "yes"}, "the wurtzite phase's d33 with its plane clamped, in pm/V": {"r²SCAN+rVV10": 9.54, "r²SCAN": 8.59, "HSE06": 8.58, "methods_agree_on_the_sign": "yes"}, "the wurtzite phase's thickness coupling kt², in %": {"r²SCAN+rVV10": 7.5, "r²SCAN": 6.1, "HSE06": 6.0, "methods_agree_on_the_sign": "yes"}, "the wurtzite phase's C33, in GPa": {"r²SCAN+rVV10": -100, "r²SCAN": -102, "HSE06": -96, "methods_agree_on_the_sign": "yes"}}, "r²SCAN+rVV10_structure_of_the_wurtzite_phase": {"cell_A": [[10.473, 0.0, 0.0], [0.0, 12.093, 0.0], [0.0, 0.0, 9.134]], "fractional_positions": {"Al": "0.9996 0.9942 0.0183; 0.1747 0.2482 0.9842; 0.0142 0.1567 0.2059; 0.1782 0.4020 0.2457; 0.0017 0.9647 0.5205; 0.0063 0.1561 0.7729; 0.0228 0.4794 0.0284; 0.1623 0.9173 0.2555; 0.0149 0.5022 0.4459; 0.1662 0.7500 0.5263; 0.0023 0.6870 0.7394; 0.1636 0.9219 0.7674; 0.3208 0.1604 0.2699; 0.4985 0.4123 0.2172; 0.4916 0.2273 0.4875; 0.3337 0.4979 0.0279; 0.4958 0.7539 0.0064; 0.4971 0.9195 0.2557; 0.4908 0.7525 0.5108; 0.4989 0.9157 0.7685; 0.8448 0.2432 0.0369; 0.6701 0.1652 0.2512; 0.8208 0.2625 0.4715; 0.8009 0.7760 0.9964; 0.8325 0.9292 0.2544; 0.6903 0.5070 0.4877; 0.8367 0.9254 0.7745", "Ca": "0.1272 0.2424 0.5054; 0.1663 0.4336 0.7537; 0.9952 0.6836 0.2583; 0.6641 0.0057 0.5010; 0.6882 0.1834 0.7361; 0.8730 0.4132 0.7319; 0.6851 0.4961 0.9876; 0.8237 0.7545 0.5049; 0.6639 0.6667 0.7425", "Sc": "0.1589 0.7410 0.9796; 0.3240 0.9959 0.0021; 0.4925 0.2445 0.0221; 0.3291 0.9824 0.4968; 0.3281 0.1629 0.7374; 0.5001 0.4134 0.7628; 0.3284 0.6797 0.2416; 0.3282 0.5096 0.4819; 0.3370 0.6708 0.7465; 0.6631 0.0057 0.9980; 0.8419 0.4115 0.2430; 0.6521 0.6756 0.2400", "N": "0.0077 0.0036 0.2266; 0.1630 0.2385 0.2329; 0.1612 0.4235 0.4744; 0.0058 0.0018 0.7186; 0.1541 0.2407 0.7683; 0.9929 0.1570 0.9893; 0.1837 0.4063 0.0172; 0.0220 0.4956 0.2348; 0.1701 0.7691 0.2018; 0.0179 0.6482 0.5265; 0.1506 0.8989 0.4665; 0.1601 0.7675 0.7347; 0.0318 0.5946 0.8975; 0.1474 0.9213 0.9708; 0.3246 0.0005 0.2393; 0.4805 0.2543 0.2558; 0.3327 0.1565 0.4817; 0.3295 0.9863 0.7371; 0.4885 0.2563 0.6947; 0.3275 0.1656 0.9823; 0.4851 0.4147 0.0022; 0.3417 0.4892 0.2442; 0.4905 0.7669 0.2164; 0.3227 0.6818 0.4836; 0.4917 0.9002 0.4619; 0.3538 0.5058 0.7024; 0.4879 0.7677 0.7218; 0.3399 0.6554 0.9885; 0.4939 0.9096 0.9802; 0.6602 0.0068 0.2337; 0.8583 0.2318 0.2582; 0.6623 0.1982 0.4576; 0.8553 0.4283 0.4711; 0.6673 0.9875 0.7566; 0.8978 0.2274 0.6448; 0.6819 0.1856 0.0177; 0.8740 0.3915 0.0033; 0.6529 0.4794 0.2684; 0.8167 0.7749 0.2087; 0.6363 0.6571 0.4755; 0.8500 0.9290 0.4589; 0.6715 0.4749 0.6954; 0.8552 0.7698 0.7749; 0.6562 0.6832 0.9948; 0.8418 0.9308 0.9861"}}, "run_times": ["one phase's search with PET-MAD, and its r²SCAN+rVV10 relaxations in our DFT code, 2 runs (93 atoms): 1,020 to 3,154 s each on 8 vCPUs (AMD EPYC).", "r²SCAN+rVV10 relaxations and responses to fields and strains, for 1 phase, in our DFT code (93 atoms): 72 s on one H100.", "the phases relaxed again in r²SCAN, in our DFT code, with steps from PET-MAD (93 atoms): 306 s on 8 vCPUs (Intel Xeon).", "r²SCAN relaxations and responses to fields and strains, for 1 phase, in our DFT code (93 atoms): 47 s on one H100.", "the phases relaxed again in PBEsol, in our DFT code, with steps from PET-MAD (93 atoms): 336 s on 8 vCPUs (Intel Xeon).", "the phases relaxed again in LDA, in our DFT code, with steps from PET-MAD (93 atoms): 492 s on 8 vCPUs (Intel Xeon).", "HSE06 relaxations and responses to fields and strains, for 1 phase, in our DFT code (93 atoms): 179 s on one H100."]}